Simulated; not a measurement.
{"material": "amorphous Ge₄₆Te₂₈Se₂₆", "family": "selector and phase-change alloys", "design": {"base": "Ge", "second": "Se", "second_percent": 26, "third": "Te", "third_percent": 28, "fourth": null, "fourth_percent": 0}, "nominal_atomic_percent": {"Ge": 46.0, "Se": 26.0, "Te": 28.0}, "method": "One cell of this glass, which learned potentials quenched from the melt and DFT then relaxed. One cell's values scatter about the glass's. The melts were cooled under a load, which was chosen to bring six trial glasses near their measured densities. So fast a quench leaves more disorder than a real glass has, and the composition may really crystallise or unmix. VASP then calculated the cells in r²SCAN+rVV10 at one k-point, without spin. A cell counts as relaxed if no force is over 0.15 eV/Å. A learned potential proposes how the ions follow a strain or a field, and directions in which it slides are pinned. That can leave one cell's modulus a fifth too high. The moduli are Voigt's averages, an upper bound. Neighbours are counted within 0.4 Å of the sum of their covalent radii but not across four-membered rings, and their means are over the atoms. The mean bond length averages each kind of bond's median. The formation energy is from the elements' crystals and molecules, whose runs had their own cutoff and k-meshes, with no correction. The electrons' responses are plain r²SCAN's. The spectrum is of independent electrons on a finer mesh, with the empty bands raised by HSE06's shift. Tauc's line is fitted where α is 100,000 to 400,000 per cm. The index is at 1550 nm, from that spectrum alone. The index leaves out the defects' absorption, below the Tauc gap or under 0.25 eV in r²SCAN. A nearly gapless cell's index can be a fifth from the others'.", "check_against_measurements": {"summary": "Against measurements on chalcogenide films and glasses, this method's mean error, and its root-mean-square error in a change, were: density 3% low and 4% (32 cases, and 1 with no value); Young's modulus 14% low and 20% (32 cases); index 7% high and 11% (18 cases); dielectric constant κ 4% high and 24% (8 cases, and 2 with no value); Tauc gap 22% low and 29% (27 cases). Over amorphous materials of all sorts, they were 1% high and 2% for 50 bond lengths, and 1% high and 13% for 53 coordination numbers. Between like materials the Tauc gap did no better than predicting no change. There were too few cases to judge dielectric constant κ. No formation energy or thermal conductivity was compared.", "properties": {"density": {"bar": "met", "least_change_taken_as_resolved": "10%"}, "Young's modulus": {"bar": "missed, with an error in a change of 20%, against a bar of 13% and 44% for predicting no change", "least_change_taken_as_resolved": "22%"}, "refractive index": {"bar": "missed, with an error in a change of 11%, against a bar of 3.5% and 22% for predicting no change", "least_change_taken_as_resolved": "13%"}, "mean bond length": {"bar": "missed, with an error in a change of 2.7% among films, against a bar of 2% and 22% for predicting no change", "least_change_taken_as_resolved": "4%"}, "mean coordination number": {"bar": "missed, with an error in a change of 13% (15% among films), against a bar of 10% and 69% for predicting no change", "least_change_taken_as_resolved": "17%"}}, "failed": {"Tauc gap, between like materials": "an error in a change of 29%, against a bar of 9% and 24% for predicting no change"}}, "atoms_in_the_cell": {"Ge": 46, "Se": 26, "Te": 28}, "density_g_per_cm3": 5.104, "youngs_modulus_gpa": 24.665, "mean_coordination": 2.96, "mean_bond_length_angstrom": 2.61, "formation_energy_ev_per_atom": -0.032, "refractive_index": 4.206, "tauc_gap_ev": 0.544, "bulk_modulus_gpa": 19.922, "shear_modulus_gpa": 9.533, "hse06_gap_between_levels_at_gamma_ev": 0.752, "failures": ["It gave no response to a field. Its Born charges missed their sum rule by over 0.1 e an atom, as a stalled run's can, and it is left out."], "structure_from_the_learned_potential": {"cubic_cell_side_angstrom": 14.235, "positions_angstrom": {"Ge": [[8.498, 10.251, 2.53], [1.046, 6.426, 13.775], [10.631, 1.227, 3.381], [10.061, 0.767, 10.625], [2.072, 9.236, 1.652], [11.325, 7.399, 12.772], [5.778, 7.518, 2.727], [12.958, 7.338, 9.195], [3.478, 3.733, 5.893], [1.197, 3.611, 9.266], [5.176, 3.007, 10.0], [10.918, 9.868, 0.809], [4.08, 9.726, 9.557], [1.347, 0.602, 4.615], [12.74, 10.922, 11.786], [14.049, 9.509, 8.844], [8.322, 10.971, 9.168], [6.794, 10.233, 5.866], [8.59, 2.548, 0.978], [12.762, 11.35, 2.154], [2.581, 5.908, 2.577], [11.611, 13.165, 3.509], [6.605, 4.58, 12.273], [8.497, 6.555, 0.562], [1.982, 1.059, 0.207], [10.674, 10.304, 10.25], [5.198, 12.107, 14.105], [1.05, 11.53, 1.85], [14.142, 5.484, 10.439], [0.336, 11.439, 5.775], [12.582, 0.429, 12.286], [6.961, 7.637, 8.419], [2.181, 13.973, 10.494], [11.24, 2.272, 5.557], [7.282, 13.706, 1.787], [4.811, 0.223, 6.457], [4.989, 7.249, 12.794], [7.605, 3.379, 6.169], [10.269, 5.528, 7.431], [14.227, 3.924, 2.377], [11.217, 9.474, 5.641], [13.217, 3.582, 6.598], [7.91, 12.06, 13.319], [9.796, 2.411, 8.762], [5.314, 5.031, 2.719], [4.625, 12.084, 9.019]], "Se": [[13.3, 9.972, 4.133], [8.281, 4.302, 8.513], [0.238, 1.752, 12.74], [13.045, 9.177, 13.47], [11.758, 3.852, 8.693], [5.529, 5.375, 10.287], [0.52, 1.978, 7.7], [11.006, 2.709, 1.59], [8.616, 9.179, 7.268], [10.028, 4.423, 5.226], [9.638, 0.996, 6.896], [1.857, 4.295, 0.697], [7.722, 8.287, 3.963], [10.681, 1.843, 12.618], [5.499, 2.277, 7.714], [4.977, 5.034, 13.939], [9.329, 13.195, 0.698], [12.389, 12.617, 13.485], [8.806, 5.487, 12.68], [1.452, 4.682, 4.385], [5.638, 0.297, 0.338], [12.185, 14.07, 9.998], [10.777, 7.78, 10.032], [6.754, 2.293, 11.678], [4.509, 13.323, 11.076], [0.494, 7.389, 1.89]], "Te": [[12.118, 10.972, 7.788], [10.867, 7.196, 1.459], [13.051, 7.052, 6.598], [8.074, 13.339, 10.99], [9.346, 9.839, 12.78], [2.722, 5.405, 8.208], [6.071, 11.604, 2.676], [5.645, 5.374, 5.48], [2.832, 2.446, 11.022], [0.166, 1.134, 2.247], [9.636, 11.719, 4.621], [8.008, 4.821, 2.412], [1.218, 8.641, 6.825], [6.828, 12.629, 7.57], [3.104, 9.046, 13.53], [2.154, 6.728, 10.749], [7.942, 1.315, 3.515], [2.076, 12.605, 13.975], [2.659, 13.4, 7.756], [6.663, 8.471, 0.403], [13.007, 13.79, 5.613], [6.588, 9.417, 10.598], [0.943, 10.937, 10.683], [2.351, 12.35, 4.0], [4.761, 8.762, 7.149], [12.944, 5.146, 12.747], [4.098, 1.712, 4.238], [3.712, 8.874, 3.667]]}}, "structure_relaxed_by_dft": {"cubic_cell_side_angstrom": 14.289, "positions_angstrom": {"Ge": [[8.326, 10.377, 2.896], [1.064, 6.491, 13.743], [10.653, 1.192, 3.329], [10.194, 0.762, 10.564], [2.187, 9.362, 1.722], [11.519, 7.578, 12.933], [5.789, 7.516, 2.739], [13.089, 7.285, 9.246], [3.215, 3.907, 5.849], [1.163, 3.589, 9.376], [5.144, 3.103, 10.037], [10.409, 10.115, 1.322], [4.312, 9.749, 10.018], [1.255, 0.602, 4.598], [12.933, 10.816, 11.76], [14.223, 9.44, 8.798], [8.583, 11.253, 8.9], [6.571, 9.878, 6.04], [8.607, 2.602, 0.963], [12.671, 11.261, 2.058], [2.619, 6.016, 2.513], [11.487, 13.082, 3.432], [6.68, 4.655, 12.304], [8.548, 6.629, 0.601], [2.027, 1.099, 0.213], [10.81, 10.272, 10.314], [4.94, 12.421, 13.561], [1.058, 11.68, 1.826], [14.201, 5.457, 10.566], [0.303, 11.472, 5.745], [12.72, 0.337, 12.257], [7.245, 7.739, 8.835], [2.133, 14.098, 10.581], [11.215, 2.282, 5.536], [7.174, 13.699, 1.698], [4.772, 0.336, 6.357], [5.14, 7.373, 12.815], [7.371, 3.279, 6.29], [10.26, 5.556, 7.379], [0.025, 3.981, 2.255], [11.259, 9.437, 5.673], [13.242, 3.526, 6.58], [7.943, 12.121, 13.178], [9.827, 2.403, 8.742], [5.356, 4.969, 2.739], [4.545, 12.074, 9.062]], "Se": [[13.303, 9.999, 4.114], [8.295, 4.287, 8.497], [0.218, 1.788, 12.832], [13.522, 9.019, 13.223], [11.769, 3.888, 8.626], [5.593, 5.468, 10.312], [0.449, 1.951, 7.833], [11.031, 2.729, 1.569], [8.634, 9.04, 7.241], [10.061, 4.428, 5.208], [9.667, 0.949, 6.905], [1.921, 4.332, 0.666], [7.753, 8.221, 3.997], [10.778, 1.687, 12.637], [5.846, 1.939, 7.991], [5.061, 5.149, 13.97], [9.265, 13.247, 0.661], [12.66, 12.582, 13.442], [8.873, 5.556, 12.757], [1.387, 4.906, 4.395], [5.592, 0.378, 0.243], [12.326, 14.118, 9.946], [10.96, 7.753, 10.197], [6.766, 2.376, 11.712], [4.588, 13.56, 11.064], [0.597, 7.472, 1.875]], "Te": [[12.221, 10.897, 7.832], [10.844, 7.449, 1.577], [12.977, 7.081, 6.55], [8.179, 13.468, 10.802], [9.603, 9.968, 13.074], [2.776, 5.318, 8.308], [5.956, 11.659, 2.713], [5.532, 5.36, 5.543], [2.812, 2.52, 11.187], [0.104, 1.154, 2.191], [9.555, 11.848, 4.825], [8.069, 4.865, 2.46], [1.181, 8.438, 6.728], [6.579, 12.397, 7.407], [3.178, 9.071, 13.613], [2.2, 6.682, 10.908], [7.927, 1.289, 3.413], [2.131, 12.75, 13.851], [2.661, 13.543, 7.834], [6.721, 8.548, 0.435], [12.962, 13.697, 5.52], [6.965, 9.854, 10.686], [1.073, 10.962, 10.572], [2.372, 12.43, 4.087], [4.747, 8.444, 7.715], [12.987, 5.169, 12.888], [3.876, 1.877, 4.235], [3.768, 8.839, 3.813]]}}, "run_times": ["melt and quench on a learned NEP in LAMMPS, and an anneal on PET-MAD-S 1.6, 6 runs (100 atoms): 1,208 to 1,600 s each on 4 vCPUs (AMD EPYC).", "r²SCAN+rVV10 relaxation in VASP, 6 runs (100 atoms): 541 to 1,213 s each on 16 vCPUs (AMD EPYC, Intel Xeon).", "r²SCAN response to a field in VASP, 4 runs (100 atoms): 2,054 to 5,029 s each on 16 vCPUs (AMD EPYC).", "r²SCAN+rVV10 force constants in VASP, 3 runs (100 atoms): 415 to 838 s each on 16 vCPUs (AMD EPYC, Intel Xeon).", "r²SCAN+rVV10 elastic constants in VASP, 6 runs (100 atoms): 673 to 1,305 s each on 16 vCPUs (AMD EPYC).", "HSE06 levels in VASP, 4 runs (100 atoms): 154 to 207 s each on 16 vCPUs (AMD EPYC).", "r²SCAN optical spectrum in VASP, 4 runs (100 atoms): 605 to 779 s each on 16 vCPUs (AMD EPYC)."]}